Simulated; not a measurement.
{"formula": "CoSn3", "space_group": "Cmce", "property": "pair of antisites", "of": {"defect": "Co and Sn on each other's sites", "charge": 0}, "method": {"name": "r²SCAN supercell, relaxed in a fixed cell", "program": "dft", "known_error": "It wasn't checked against measurement; in seven tests a larger cell changed it by up to 0.34 eV, and may change it by more where the two atoms aren't neighbours or leave their sites."}, "notes": ["Those differ slightly, which adds to the error of any difference between the runs, and can by itself fail a check.", "An element's sites are numbered in the order in which the structure lists them.", "The values leave out spin–orbit coupling.", "The remaining notes are on the crystal's structure and ground state.", "r²SCAN puts the magnetic metals Cr, Fe and Co too low in energy beside many of their compounds, so one that has been made can seem unstable, most of all where that element is among its competing phases. r²SCAN puts grey tin, the reference for Sn, about 0.1 eV per atom too far below white tin, the metal (against the real difference in Mehl et al., arXiv:2010.07168). So a metal's formation energy can be about 0.1 eV too high for each Sn atom, as our fit to measured intermetallics also finds, with a wide scatter. That changes its energy above the hull only where elemental Sn is a competing phase.", "r²SCAN can give a metal moments that are too large, or that the real one lacks, and can choose the wrong order."], "structure": {"cell": {"a": 17.213, "b": 6.259, "c": 6.277}, "sites": [["Co", "8d", 0.0789, 0, 0], ["Sn", "8f", 0, 0.162, 0.3386], ["Sn", "16g", 0.1652, 0.2036, 0.7046]], "relaxed_in": "r²SCAN", "starting_structure": "a calculated one from the Materials Project"}, "values": {"energy_to_exchange_two_nearby_atoms_eV": null}, "ground_state": {"method": "r²SCAN", "program": "dft", "energy_above_hull_meV_per_atom": 92, "magnetic_order": "antiferromagnetic"}, "notes_on_the_results": {"notes": ["Its energy isn't settled. The relaxation of its likeliest form didn't finish, and that may lie lower than the rest. In a supercell of 64 atoms that repeats every 8.9 Å, the calculation gave 2.14 eV for the exchange of Co–Sn1 (2.71 Å). The cell's net moment changed by 3.30 μB. A lone swap's energy in this crystal may be very different, so nothing here counts as a value. A learned potential (PET-OMat) gave DFT its first guess."]}, "run_times": {"this_property": ["The learned potential PET-OMat, relaxations of a supercell with an antisite pair (64 atoms, 2 defect positions): 32 s on 16 vCPUs (Intel Xeon).", "r²SCAN relaxation in a fixed cell, with its SCF unconverged, 2 runs (64 atoms, 16 k-points, spin-polarised, 6 steps): 2.3 to 5.8 h each on 16 vCPUs.", "r²SCAN relaxation in a fixed cell, out of memory (64 atoms, 16 k-points, spin-polarised): 3 s on 32 vCPUs (AMD EPYC).", "r²SCAN relaxation in a fixed cell (64 atoms, 16 k-points, spin-polarised, 8 steps): 1.9 h on 16 vCPUs (AMD EPYC).", "r²SCAN single point (64 atoms, 16 k-points, spin-polarised): 28 min on 16 vCPUs (AMD EPYC).", "r²SCAN relaxation in a fixed cell, 2 runs (64 atoms, 16 k-points, spin-polarised, 6 steps): 4.8 to 6.4 min each on 16 vCPUs (AMD EPYC).", "r²SCAN single point, 2 runs (32 atoms, spin-polarised): 18 s (32 k-points) and 81 s (200 k-points) on 16 vCPUs (AMD EPYC).", "r²SCAN single point, 2 runs (64 atoms, 100 k-points, spin-polarised): 5.8 to 10 min each on 32 vCPUs (AMD EPYC).", "Together these used 179 vCPU-hours.", "Its runs, timed or not, include those on the perfect crystal."]}}